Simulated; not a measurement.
{"formula": "Sr2PbTe3", "space_group": "Immm", "property": "band gap", "method": {"name": "HSE06, without phonons or spin–orbit coupling, but for the values that name the coupling", "program": "dft", "known_error": "In our tests on 56 compounds of Tl, Pb or Bi, HSE06 without spin–orbit coupling missed the measured gap by 0.5 eV on average, and was usually too wide."}, "notes": ["The change that spin–orbit coupling makes to the gap is from HSE06 made self-consistent with it.", "In our tests on 16 gaps under 4 eV, HSE06 with the coupling was 0.2 eV narrower than measured on average, and it can be 1 eV narrower in an ionic crystal.", "Coordinates of k are in the reciprocal axes of the conventional cell."], "structure": {"cell": {"a": 4.678, "b": 6.607, "c": 14.062}, "sites": [["Sr", "4i", 0, 0, 0.3336], ["Pb", "2a", 0, 0, 0], ["Te", "2d", 0.5, 0, 0.5], ["Te", "4j", 0.5, 0, 0.1641]], "relaxed_in": "r²SCAN+rVV10", "starting_structure": "a calculated one from the Alexandria database"}, "values": {"band_gap_eV": 2.2, "gap_type": "direct", "valence_top_at": "zone-boundary point k = (0.5, 0.5, 0)", "conduction_bottom_at": "zone-boundary point k = (0.5, 0.5, 0)", "least_direct_gap_eV": 2.2, "band_gap_with_spin_orbit_eV": 1.78, "gap_type_with_spin_orbit": "indirect", "least_direct_gap_with_spin_orbit_eV": 1.83}, "ground_state": {"method": "r²SCAN+rVV10", "program": "dft", "energy_above_hull_meV_per_atom": 14, "band_gap_eV": 1.98, "band_gap_with_spin_orbit_eV": 1.55, "magnetic_order": "none"}, "notes_on_the_results": {"notes": ["The valence bands are as high at the zone-boundary point k = (0.5, 0.5, 0.5), to within 0.01 eV."]}, "run_times": {"this_property": ["HSE06 single point with band energies, 2 runs (6 atoms): 9 s (16 k-points, bands at 3 k-points) and 12 s (48 k-points, bands at 4 k-points) on 16 vCPUs (Intel Xeon).", "HSE06+SOC single point with band energies (6 atoms, 16 k-points, bands at 3 k-points): 69 s on 16 vCPUs (Intel Xeon).", "Together these used 24 vCPU-minutes."]}}